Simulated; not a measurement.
{"formula": "BaSrInSbO6", "space_group": "F-43m", "property": "Bader charges", "method": {"name": "r²SCAN, with Bader's analysis of the density", "program": "our DFT code", "known_error": "In our tests on over 100 crystals, our DFT code's and VASP's mean charges of an element differed by 0.01 e in the median, and by about 0.3 e at most, in perchlorates, where our DFT code's match a calculation with all the electrons."}, "notes": ["A Bader charge is not an oxidation state: in a salt it's usually smaller, and in an alloy it also counts how the atoms share the space.", "Our own script averages the atoms' charges, and gives any maximum of the density on a bond between two like atoms of a non-metal or metalloid to those atoms.", "The values leave out spin–orbit coupling.", "The remaining notes are on the crystal's structure and ground state.", "The gap of an oxide of Zn, Cd, In or tetravalent Sn in r²SCAN is often half the real one."], "values": {"mean_charges_e": {"Ba": 1.58, "Sr": 1.65, "In": 2.04, "Sb": 3.09, "O": -1.39}, "mean_basin_volumes_Å3": {"Ba": 21.5, "Sr": 17.3, "In": 10.7, "Sb": 8.5, "O": 13.5}}, "structure": {"cell": {"a": 8.221}, "sites": [["Ba", "4a", 0, 0, 0], ["Sr", "4b", 0.5, 0.5, 0.5], ["In", "4c", 0.25, 0.25, 0.25], ["Sb", "4d", 0.75, 0.75, 0.75], ["O", "24g", 0.5095, 0.25, 0.25]], "relaxed_in": "r²SCAN", "starting_structure": "a calculated one from the Materials Project"}, "ground_state": {"method": "r²SCAN", "program": "our DFT code", "energy_above_hull_meV_per_atom": 24, "magnetic_order": "none"}, "run_times": {"this_property": ["Our DFT code, r²SCAN single point with Bader charges (10 atoms, 7×7×7 k-mesh): 12 s on 4 vCPUs (AMD EPYC)."]}}